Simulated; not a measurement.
{"formula": "KC3O5N4H", "space_group": "P-1", "property": "refractive index and optical absorption", "method": {"name": "r²SCAN by independent particles, moved to HSE06's gap, without excitons, local fields, phonons or spin–orbit coupling", "program": "dft", "known_error": "In our tests on 54 crystals with direct gaps over 1.2 eV, it missed the refractive index measured below the gap by 3% on average, while Abbe numbers were about a quarter too high, and absorption near the edge was often only half the measured."}, "notes": ["Local fields, which are strong in a molecule or a molecular ion, would lower the index most along its bonds, and can halve the birefringence, though they hardly changed a carbonate's.", "The onsets share the error of HSE06's gap. In our tests on 150 semiconductors to which it gave 1 to 4 eV, HSE06 missed the measured gap by 0.3 eV on average, and was up to about 1 eV too narrow in ionic ones.", "Coordinates of k are in the reciprocal axes of the conventional cell.", "The remaining notes are on the crystal's structure and ground state.", "The gap in r²SCAN is typically 20 to 30% too narrow, by our tests."], "caution": "Some of these results are doubtful; see the notes after them.", "structure": {"cell": {"a": 6.815, "b": 7.218, "c": 7.836, "alpha": 85.09, "beta": 82.54, "gamma": 65.01}, "sites": [["K", "2i", 0.1909, 0.1642, 0.4354], ["C", "2i", 0.2376, 0.1319, 0.902], ["C", "2i", 0.3903, 0.3282, 0.8403], ["C", "2i", 0.4876, 0.4552, 0.7418], ["O", "2i", 0.1611, 0.7176, 0.7737], ["O", "2i", 0.1991, 0.5404, 0.4042], ["O", "2i", 0.1983, 0.8244, 0.2863], ["O", "2i", 0.2804, 0.1776, 0.0501], ["O", "2i", 0.4222, 0.7771, 0.6247], ["N", "2i", 0.301, 0.2183, 0.7681], ["N", "2i", 0.2961, 0.6356, 0.3193], ["N", "2i", 0.3556, 0.6583, 0.7106], ["N", "2i", 0.3835, 0.3098, 0.0079], ["H", "2i", 0.1588, 0.0292, 0.9064]], "relaxed_in": "r²SCAN", "starting_structure": "a measured one from the Crystallography Open Database"}, "values": {"refractive_index_at_long_wavelengths": 1.76, "electronic_permittivity": 3.11, "refractive_index_at_589_nm": 1.83, "refractive_index_at_589_nm_by_polarisation": {"at 27° from c": 1.57, "at 39° from b": 1.91, "at 52° from a": 2.0}, "birefringence_at_long_wavelengths": 0.309, "birefringence_at_589_nm": 0.424, "abbe_number": 13, "onset_of_direct_absorption_at_1_per_μm_eV": 3.85, "onset_above_band_gap_eV": 0.0, "onset_of_direct_absorption_at_10_per_μm_eV": 3.86, "direct_absorption_at_589_nm_per_μm": 0, "efficiency_of_an_ideal_solar_cell_0.5_μm_thick_by_direct_absorption_percent": 0.2}, "ground_state": {"method": "r²SCAN", "program": "dft", "energy_above_hull_meV_per_atom": 711, "magnetic_order": "none"}, "notes_on_the_results": {"notes": ["Every transition is moved up by 0.87 eV, which makes the least direct gap 3.85 eV, as in HSE06. That is also its band gap.", "The transition across r²SCAN's least direct gap, at the zone-boundary point k = (0, 0.5, 0.5), is weak: its Kane energy 2|p|²/m is 0.92 eV, as a mean over polarisations. The first transition at that point whose mean Kane energy is 1 eV or more lies 0.17 eV higher. But absorption is strong just above that gap, so the transition across the least direct gap doesn't describe the edge.", "Some polarisation reaches 1 per μm at 3.85 eV, but from 4.46 to 4.86 eV none does, and only at 4.97 eV do they all. The first polarisation lies at 53° from a and the last at 9° from c, 86° apart. In between, the strongest absorption falls back to 0.00 per μm, at 4.46 eV.", "Up to 11 eV, the mean ε₂, smoothed, has 7 peaks, of which the lowest in energy and the most prominent are 8.9 at 4.0 eV, 2.9 at 5.2 eV, 2.3 at 6.9 eV and 4.5 at 7.9 eV.", "A weaker band lies below the main absorption, and the onset at 1 per μm may be either's."]}, "run_times": {"this_property": ["HSE06 single point with band energies (28 atoms, 36 k-points, bands at 7 k-points): 41 s on 16 vCPUs (AMD EPYC).", "r²SCAN single point with independent-particle optics, 2 runs (28 atoms, 48 k-points): 12 s (1 k-point for the optics, 43 empty bands) and 2.4 min (78 empty bands) on 16 vCPUs (AMD EPYC).", "Together these used 53 vCPU-minutes."]}}